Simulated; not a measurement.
{"formula": "Li2NpO3", "space_group": "Cmmm", "property": "magnetic ordering temperature, exchange couplings and magnons", "method": {"name": "r²SCAN+U (U = 1 eV on Np) fit to collinear orders' energies, with a classical Monte Carlo", "program": "The DFT code and UppASD 6.0.2", "known_error": "Our tests had too few crystals with such spins to give its error."}, "notes": ["The couplings are from the energies of collinear orders, with the relaxed crystal held. 18 runs were made, in cells of up to 24 atoms. The k-meshes have 30 to 75 points.", "The Curie–Weiss temperature is much rougher than an ordering temperature, and can have the wrong sign where couplings compete.", "With the same couplings, quantum spins S would have mean-field and Curie–Weiss temperatures (S + 1)/S times as large as these classical ones.", "With a U the couplings and magnons may still be too strong. Classical spins order too low, which can hide that in the temperature.", "The remaining notes are on the crystal's structure and ground state.", "The ground state's moments on neptunium are the spins alone, without the orbital moments that spin–orbit coupling brings. The real moments on neptunium, and their order, may be quite different, or they may vanish.", "r²SCAN+U can choose the wrong magnetic order, or give one to a crystal that really has none."], "caution": "Some of these results are doubtful; see the notes after them.", "structure": {"cell": {"a": 4.468, "b": 9.597, "c": 3.527}, "sites": [["Li", "4i", 0, 0.1579, 0], ["Np", "2c", 0.5, 0, 0.5], ["O", "2d", 0, 0, 0.5], ["O", "4i", 0, 0.3546, 0]], "relaxed_in": "r²SCAN+U (U = 1 eV on Np)", "starting_structure": "a calculated one, made by putting other elements into a structure from the Materials Project or the Crystallography Open Database and relaxing it with the learned potential PET-OMat"}, "values": {"neel_temperature_K": null}, "ground_state": {"method": "r²SCAN+U", "program": "dft", "energy_above_hull_meV_per_atom": 27, "magnetic_order": "antiferromagnetic"}, "notes_on_the_results": {"notes": ["Because of the f moments of Np, none of the figures below is given as a value.", "They are fitted to E = −Σ J e·e over pairs of unit vectors, so a positive J favours parallel spins. There are 6 couplings, out to 7.1 Å, which take in those of longer bonds. The fit misses the energies by 0.00 meV per spin, where those energies span 5.4 meV per spin. The spins are Np 3.0 μB, by the orders' net moments. Spin–orbit coupling is left out, and the functional describes the f moments of Np badly, so what follows may be far from the truth.", "The chief couplings in meV, each with the first atom's number of such neighbours and how their spins lie: Np–Np +0.62 (2 at 3.53 Å, parallel), −2.01 (2 at 4.47 Å, opposed), −0.03 (4 at 5.29 Å, half opposed), −0.12 (4 at 5.69 Å, opposed), +0.01 (8 at 6.36 Å, half opposed), −0.03 (2 at 7.05 Å, parallel).", "All of one atom's couplings add up to: Np +5.67 meV. In such a sum each counts as positive where it favours this order. In the model, parallel spins lie 4.5 meV per spin above this order, with the structure held.", "In the model this order is stable against every small turn, so no spiral, canting or other order lies lower.", "In a classical Monte Carlo (UppASD) it orders at 8.5 K, against 22 K in mean field. In one direction its order has next to no stiffness, since its layers or chains are hardly coupled or since couplings cancel, and a lone layer or chain of such spins never quite orders. So the Monte Carlo's figure is only an estimate: the temperature at which the order spreads across the finite sample that was simulated, or across one of its layers. Whether and where the real crystal orders would depend on its anisotropy and on quantum fluctuations, which are left out. The Curie–Weiss temperature is −13 K for these classical spins.", "Magnons, by UppASD's linear spin-wave theory without anisotropy: their band is 4.7 meV wide, and long waves travel at 2.0 km/s in the fastest direction. The long waves' speed in the slowest direction couldn't be settled.", "The remaining notes are on the crystal's structure and ground state.", "In rougher runs, whose k-points may differ, another magnetic order lies only 1.7 meV per Np above the one that is given, and has a gap in r²SCAN+U that is about 0.4 eV wider."]}, "run_times": {"this_property": ["r²SCAN+U single point, 18 runs (spin-polarised): from 23 s (12 atoms, 60 k-points) to 98 s (24 atoms, 30 k-points) on 4 vCPUs (Intel Xeon), summing to 16 min.", "UppASD, classical Heisenberg Monte Carlo temperature scan with the model's ground state and spin waves (2 spins and 22 couplings per cell, supercells of some thousands of spins): 36 s on 16 vCPUs (AMD EPYC).", "Together these used 74 vCPU-minutes."]}}